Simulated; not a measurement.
{"formula": "HgVSe2", "space_group": "P6_3/mmc", "property": "band gap", "method": {"name": "HSE06, without phonons or spin–orbit coupling", "program": "dft", "known_error": "In our tests HSE06 left no gap in two magnets that are measured to have one of about 1 eV or more."}, "notes": ["The calculation keeps the crystal's symmetry, so it could miss a gap that needs orbitals or charges to order, or atoms to pair.", "The remaining notes are on the crystal's structure and ground state.", "Without a U, r²SCAN+rVV10 can turn an insulating sulfide or selenide with moments into a metal, as r²SCAN did GaV₄S₈ in our tests, though most such metals had no gap in HSE06 either.", "r²SCAN+rVV10 can give a metal moments that are too large, or that the real one lacks, and can choose the wrong order."], "caution": "The crystal's structure or ground state is in some doubt; see the notes after the results.", "structure": {"cell": {"a": 3.324, "c": 18.692}, "sites": [["Hg", "2a", 0, 0, 0], ["V", "2b", 0, 1, 0.25], ["Se", "4f", "-1/3", "1/3", 0.1653]], "relaxed_in": "r²SCAN+rVV10", "starting_structure": "a calculated one, made by putting other elements into a structure from the Materials Project or the Crystallography Open Database and relaxing it with the learned potential PET-OMat"}, "values": {"band_gap_eV": 0.0}, "ground_state": {"method": "r²SCAN+rVV10", "program": "dft", "energy_above_hull_meV_per_atom": 80, "band_gap_eV": 0.0, "band_gap_with_spin_orbit_eV": 0.0, "magnetic_order": "antiferromagnetic", "kind_of_order_is_decided_in_this_method": false}, "notes_on_the_results": {"notes": ["The valence and conduction bands overlap, by at least 0.39 eV.", "The remaining notes are on the crystal's structure and ground state.", "The crystal's relaxation moved far from the starting structure.", "Another structure of this formula, one from OQMD in space group P-6m2, lies 7 meV per atom below the crystal.", "The magnetic order is undecided, since the lowest states are too close to rank with confidence."]}, "run_times": {"this_property": ["HSE06 single point with band energies (8 atoms, 128 k-points, bands at 5 k-points, spin-polarised): 3.3 min on 16 vCPUs (Intel Xeon).", "PBEsol+U single point, 4 runs (8 atoms, 25 k-points, spin-polarised): 24 to 42 s each on 4 vCPUs (Intel Xeon), summing to 2.2 min.", "PBEsol+U search for the lowest filling of the orbitals (8 atoms, 25 k-points, spin-polarised, light settings): 4.0 min on 4 vCPUs (Intel Xeon).", "HSE06 single point, with its SCF unconverged, 2 runs (8 atoms, 128 k-points, spin-polarised): 90 s to 2.5 min each on 16 vCPUs (Intel Xeon).", "Together these used 2.4 vCPU-hours."]}}